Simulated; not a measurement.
{"formula": "Ba2FeWO6", "space_group": "R-3m", "property": "magnetic ground state among collinear orders", "method": {"name": "r²SCAN+U (U = 2.5 eV on Fe and 3 eV on W)", "program": "dft", "known_error": "On oxides and halides with a U in our tests, it told rightly whether a magnet has a net moment or is an antiferromagnet in 158 of 184, missed measured ordered moments by 0.3 μB on average, and gave an order to 10 of 11 that really have none. Its competing phases and elements may have used any of our builds. Put on one zero, their energies agreed within 0.13 meV per atom in nine of ten, but about one magnetic run in fifty ended in another state."}, "notes": ["The moments are spins alone, and a site's is that within a sphere whose radius is about 0.4 of its atom's shortest bond.", "A label such as O1 counts that element's sites, in the structure's order.", "The values with spin–orbit coupling rest on a further run, with no atom moved and the spins started along c. All the others leave it out.", "In our tests on oxides, the gap in r²SCAN with a U missed measured ones by 0.5 eV on average, and was about as often too wide as too narrow."], "caution": "Some of these results are doubtful; see the notes after them.", "structure": {"cell": {"a": 5.86, "c": 28.261}, "sites": [["Ba", "6c", 0, 0, 0.1287], ["Ba", "6c", 0, 0, 0.283], ["Fe", "6c", 0, 0, 0.4063], ["W", "3a", 0, 0, 0], ["W", "3b", 0, 0, 0.5], ["O", "18h", 0.1555, 0.8445, 0.0389], ["O", "18h", 0.1554, 0.8446, 0.4602]], "relaxed_in": "r²SCAN+U (U = 2.5 eV on Fe and 3 eV on W)", "starting_structure": "a calculated one from the Alexandria database"}, "values": {"magnetic_order": "antiferromagnetic", "kind_of_order_is_decided_in_this_method": true, "net_moment_μB_per_formula_unit": 0.0, "site_moments_μB": {"Fe": [3.46, -3.46], "O1": [0.04, -0.04], "O2": [0.03, -0.03]}, "with_spin_orbit": {"sizes_of_spin_moments_μB": {"Fe": 3.46}}, "without_it_on_the_same_k_points": {"sizes_of_spin_moments_μB": {"Fe": 3.46}}, "list_of_orders": [{"order": "the ground state's order (spins opposed in all of the Fe–Fe pairs at 5.30 Å and 1/3 at 5.33 Å)", "energy_meV_per_magnetic_atom": -7.0}, {"order": "spins opposed in all of the Fe–Fe pairs at 5.30 Å and all at 5.33 Å", "energy_meV_per_magnetic_atom": -6.6}, {"order": "spins opposed in none of the Fe–Fe pairs at 5.30 Å and 1/3 at 5.33 Å", "energy_meV_per_magnetic_atom": -3.7}, {"order": "spins opposed in none of the Fe–Fe pairs at 5.30 Å and all at 5.33 Å", "energy_meV_per_magnetic_atom": -3.4}, {"order": "parallel spins", "energy_meV_per_magnetic_atom": 0}]}, "ground_state": {"method": "r²SCAN+U", "program": "dft", "energy_above_hull_meV_per_atom": 41}, "notes_on_the_results": {"notes": ["By their coarse meshes of k-points, the list's energies can be several meV off.", "The crystal lies 41 meV per atom above another structure of this formula, one from the Materials Project in space group C2/c.", "Spins are opposed in all of the Fe–Fe pairs at 5.30 Å and in 1/3 at 5.33 Å. The spins form alternating (102) layers, 1.6 Å apart.", "This is the lowest state found from nine collinear starts. The list's distances and energies, per Fe, are from rougher runs with fewer k-points, on the structure relaxed from parallel spins. With the full k-points, and relaxed only where that promised a gain, this state lies 6.8 meV per Fe below parallel spins. Relaxing this order promised next to no gain, so its structure is the one to which the parallel start relaxed. The list leaves out further states, from −3.3 up.", "The electrons with a U may settle in several states, and this is the lowest that a search found in this cell."]}}